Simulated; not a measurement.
{"formula": "GaSe", "space_group": "R3m", "property": "shifts of the vibrations at Γ with pressure", "method": {"name": "harmonic modes at Γ, from force constants by displacements in r²SCAN+rVV10, in cells with 2% less and more volume, with the shape and atoms relaxed", "program": "The DFT code, with our own scripts for the modes and their slopes", "known_error": "In our tests on 14 insulators without moments, half of 62 measured slopes, all under 10 cm⁻¹ per GPa, were met within 0.4, and nine in ten within 1.1."}, "notes": ["A Grüneisen parameter is −d ln ν/d ln V, and a slope is that times the frequency over the bulk modulus, both at zero pressure and 0 K.", "In our tests, two codes' Grüneisen parameters differed by up to 0.15 for lines above 170 cm⁻¹, and mostly by up to 0.4 for those from 90 to 150, and none under 90 was compared. For a line near 90 cm⁻¹ that pressure softens fast, they were −5.9 and −4.4.", "Polar modes are taken at their transverse frequencies.", "The remaining notes are on the crystal's structure and ground state.", "The gap in r²SCAN+rVV10 is typically 20 to 30% too narrow, by our tests."], "values": {"highest_mode_slope_cm-1_per_GPa": 4.4, "highest_mode_gruneisen_parameter": 0.37, "least_gruneisen_parameter_of_modes_from_50_cm-1": 0.21, "modes": [{"frequency_cm-1": 59, "symmetry": "E", "allowed_in": "Raman and infrared", "gruneisen_parameter": 0.3, "slope_cm-1_per_GPa": 0.8, "kinetic_energy_and_motion": "Se 52%, Ga 48%"}, {"frequency_cm-1": 135, "symmetry": "A1", "allowed_in": "Raman and infrared", "gruneisen_parameter": 1.1, "slope_cm-1_per_GPa": 5.9, "kinetic_energy_and_motion": "Se 85%, Ga 15%"}, {"frequency_cm-1": 209, "symmetry": "E", "allowed_in": "Raman and infrared", "gruneisen_parameter": 0.52, "slope_cm-1_per_GPa": 4.2, "kinetic_energy_and_motion": "Ga 52%, Se 48%; stretches Ga–Se"}, {"frequency_cm-1": 213, "symmetry": "E", "allowed_in": "Raman and infrared", "gruneisen_parameter": 0.48, "slope_cm-1_per_GPa": 4.0, "kinetic_energy_and_motion": "Ga 53%, Se 47%; stretches Ga–Se"}, {"frequency_cm-1": 239, "symmetry": "A1", "allowed_in": "Raman and infrared", "gruneisen_parameter": 0.21, "slope_cm-1_per_GPa": 1.9, "kinetic_energy_and_motion": "Ga 53%, Se 47%"}, {"frequency_cm-1": 309, "symmetry": "A1", "allowed_in": "Raman and infrared", "gruneisen_parameter": 0.37, "slope_cm-1_per_GPa": 4.4, "kinetic_energy_and_motion": "Ga 85%, Se 15%"}], "bulk_modulus_GPa": 26, "percent_change_of_axes_for_1_percent_of_volume": {"a": 0.14, "c": 0.73}}, "measured": ["Measured on GaSe (P-6m2): bulk modulus 35.5 GPa (synchrotron X-ray diffraction in a diamond anvil cell).", "Measured on GaSe (P-6m2): bulk modulus 34 GPa (give or take 2, by compression)."], "structure": {"cell": {"a": 3.755, "c": 24.095}, "sites": [["Ga", "3a", 0, 0, 0], ["Ga", "3a", 0, 0, 0.1009], ["Se", "3a", 0, 0, 0.2853], ["Se", "3a", 0, 0, 0.4823]], "relaxed_in": "r²SCAN+rVV10", "starting_structure": "a calculated one from the Materials Project"}, "ground_state": {"method": "r²SCAN+rVV10", "program": "dft", "energy_above_hull_meV_per_atom": 0, "magnetic_order": "none"}, "notes_on_the_results": {"notes": ["A separate calculation of its harmonic spectrum, by frozen waves, found no imaginary mode at its own wavevectors."]}, "run_times": {"this_property": ["r²SCAN+rVV10 relaxation in a fixed cell, 5 runs (4 atoms, 400 k-points): from 13 s (2 steps) to 64 s (4 steps) on 4 vCPUs, summing to 2.8 min.", "r²SCAN+rVV10 finite-difference Γ-point phonons with their ground state, 4 runs (4 atoms): from 42 s (256 k-points) to 2.3 min (968 k-points) on 16 vCPUs (AMD EPYC), summing to 5.3 min.", "Together these used 96 vCPU-minutes."]}}